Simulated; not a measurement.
{"formula": "HgCd2SeS2", "space_group": "Cmc2_1", "property": "self-trapping of a carrier as a small polaron", "of": {"carrier": "hole"}, "method": {"name": "r²SCAN+rVV10 supercell at one k-point, searched from several distortions in PBEsol, with the carrier's self-interaction avoided by taking its energy from an orbital of the distorted, neutral cell and its forces from a run with a twentieth of it, and corrected for the cell's size", "program": "VASP 6.6.1, with our DFT code for the permittivities, and pydefect 0.10.1 for the correction", "known_error": "In 34 cases in oxides and halides, of which only three were free holes, it agreed with measurement on whether a carrier traps itself."}, "notes": ["A starting distortion around a single atom was calculated for S and Se, and for no other element.", "The values leave out spin–orbit coupling.", "The remaining notes are on the crystal's structure and ground state.", "Without spin–orbit coupling, a narrow gap in r²SCAN+rVV10 of a compound of Sb, Te, Hg or Tl can be too wide as well as too narrow."], "values": {"trapping_energy_eV": 0.0}, "structure": {"cell": {"a": 12.623, "b": 7.278, "c": 6.87}, "sites": [["Hg", "4a", 0, 0.1774, 0], ["Cd", "8b", 0.1722, 0.3383, 0.4831], ["Se", "4a", 0, 0.1718, 0.6115], ["S", "8b", 0.1696, 0.3363, 0.114]], "relaxed_in": "r²SCAN+rVV10", "starting_structure": "a calculated one from the Alexandria database"}, "ground_state": {"method": "r²SCAN+rVV10", "program": "our DFT code", "energy_above_hull_meV_per_atom": 29, "magnetic_order": "none"}, "notes_on_the_results": {"notes": ["The supercell has 48 atoms, and its images lie 10.0 Å apart. In that cell, at one mean-value k-point, away from Γ, VASP relaxed three starting distortions with PBEsol, and then with r²SCAN+rVV10 the lowest that stayed localised and the likeliest that didn't. In r²SCAN+rVV10, at that k-point, the undistorted cell's highest filled orbital is 46% on S, 29% on Se, 13% on Cd and 12% on Hg, counting only what lies within spheres about the atoms.", "No self-trapped hole was found. Held on a single Se (one with 2 Cd and 2 Hg neighbours), it costs 0.32 eV more than a free hole at the valence-band top, and is on the verge of spreading out. So the trapping energy is given as 0. A large polaron, wider than the cell, isn't ruled out."]}, "run_times": {"this_property": ["Our DFT code, r²SCAN single point, 2 runs (12 atoms): 14 s (36 k-points) and 27 s (120 k-points) on 4 vCPUs (AMD EPYC).", "Our DFT code, r²SCAN single point with band energies (12 atoms, 72 k-points, bands at 84 k-points): 18 s on 16 vCPUs (AMD EPYC).", "Our DFT code, r²SCAN single point with band energies (12 atoms, 72 k-points, bands at 4 k-points): 24 s on 4 vCPUs (AMD EPYC).", "Our DFT code, r²SCAN DFPT Γ-point phonons, permittivity and Born charges with their ground state (12 atoms, 72 k-points, further k-points of its own for the field's response): 1.8 min on 16 vCPUs (AMD EPYC).", "pydefect, finite-size charge corrections, 3 runs: 2 s each on 4 vCPUs (Intel Xeon), summing to 6 s."]}}